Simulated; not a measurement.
{"formula": "C15H12ClNO5", "space_group": "P-1", "property": "relaxed structure and formation energy", "method": {"name": "r²SCAN+rVV10", "program": "dft", "known_error": "On molecular and organic crystals with hydrogen in our tests, none with a Hubbard U, it put 14 formation energies 0.1 eV per atom below their measured enthalpies, and made volumes 5% too small, on average. Its competing phases and elements may have used any of our builds. Put on one zero, their energies agreed within 0.13 meV per atom in nine of ten, but about one magnetic run in fifty ended in another state."}, "notes": ["The hull is built from a list of measured and predicted phases of these elements, in the same method. Most of those were relaxed by a learned potential and then loosely by DFT, which in a few left the potential's cell as it was.", "The formation energy leaves out zero-point energy, which matters with so much hydrogen.", "The cohesive energy is relative to free atoms, and not to free molecules.", "An organic compound can lie far above the hull and still keep, since its bonds change only over high barriers.", "The groups are judged by their atoms' distances, and leave out bonds to metals.", "A label such as C1 counts that element's sites, in the structure's order.", "The formation energy is relative to graphite, H₂ molecules, O₂ molecules, N₂ molecules and Cl₂ molecules.", "Our list of phases has no other structure of this formula, so none was compared.", "In a crystal of molecules, the gap in r²SCAN+rVV10 was typically 35 to 45% narrower than by G₀W₀ in our tests."], "values": {"formation_energy_eV_per_atom": -0.227, "energy_above_hull_meV_per_atom": 336, "cohesive_energy_eV_per_atom": 5.05, "band_gap_eV": 2.56, "gap_is_direct": true, "least_direct_gap_eV": 2.56, "density_g_per_cm3": 1.58, "volume_Å3_per_atom": 9.94, "magnetic_order": "none", "covalent_groups_of_non_metals_per_formula_unit": {"C8H8O": 1, "C7H4ClNO4": 1}, "dimensions_of_bonding": 0, "is_polar": false, "nearest_neighbours_Å": {"H–O": 1.01, "C–H": 1.08, "C–O": 1.22, "O–N": 1.22, "C–C": 1.38, "C–Cl": 1.72}, "neighbours": {"C1": "3 H at 1.09 Å and 1 C at 1.49 Å", "C2 and C7": "3 C at 1.40 to 1.50 Å", "C3, C5, C9, C10, C11, C12, C13 and C14": "1 H at 1.08 Å and 2 C at 1.38 to 1.40 Å (C–C–C 118 to 122°)", "C4": "2 C at 1.39 and 1.40 Å (121° apart) and 1 Cl at 1.72 Å", "C6": "1 O at 1.23 Å and 2 C at 1.48 and 1.49 Å", "C8": "2 C at 1.38 and 1.39 Å and 1 N at 1.46 Å", "C15": "2 O at 1.22 and 1.31 Å (124° apart) and 1 C at 1.50 Å", "H1, H2, H3, H4, H5, H6, H7, H8, H9, H10 and H11": "1 C at 1.08 to 1.09 Å", "H12": "1 O at 1.01 Å, facing 1 O at 1.60 Å (O–H···O 165°)", "O1 and O4": "1 N at 1.22 Å", "O2": "1 H at 1.01 Å and 1 C at 1.31 Å", "O3 and O5": "1 C at 1.22 to 1.23 Å", "N": "2 O at 1.22 Å (124° apart) and 1 C at 1.46 Å", "Cl": "1 C at 1.72 Å"}, "lowest_mixture_of_other_formulas": [{"formula": "C", "share_of_atoms": 0.426}, {"formula": "H2O", "space_group": "R-3", "share_of_atoms": 0.353, "formation_energy_eV_per_atom": -1.067, "structure_is_from": "the Materials Project"}, {"formula": "NH4Cl", "space_group": "P-43m", "share_of_atoms": 0.176, "formation_energy_eV_per_atom": -0.706, "structure_is_from": "the Materials Project"}, {"formula": "CO2", "space_group": "Pa-3", "share_of_atoms": 0.044, "formation_energy_eV_per_atom": -1.384, "structure_is_from": "the Materials Project"}], "energy_above_that_mixture_meV_per_atom": 336}, "structure": {"cell": {"a": 5.744, "b": 10.329, "c": 11.813, "alpha": 83.31, "beta": 78.29, "gamma": 81.42}, "sites": [["C", "2i", 0.0184, 0.3629, 0.2506], ["C", "2i", 0.0323, 0.5742, 0.3429], ["C", "2i", 0.0531, 0.9977, 0.1818], ["C", "2i", 0.0639, 0.2239, 0.8992], ["C", "2i", 0.0609, 0.7697, 0.4312], ["C", "2i", 0.1524, 0.4706, 0.2663], ["C", "2i", 0.1595, 0.8194, 0.0551], ["C", "2i", 0.1676, 0.0465, 0.7782], ["C", "2i", 0.1782, 0.2276, 0.5132], ["C", "2i", 0.1649, 0.6713, 0.3597], ["C", "2i", 0.2078, 0.422, 0.6017], ["C", "2i", 0.212, 0.9306, 0.0974], ["C", "2i", 0.2293, 0.1554, 0.8172], ["C", "2i", 0.3118, 0.3231, 0.5299], ["C", "2i", 0.3472, 0.7613, 0.9604], ["H", "2i", 0.0423, 0.6901, 0.6657], ["H", "2i", 0.0998, 0.0813, 0.2152], ["H", "2i", 0.1415, 0.5971, 0.7848], ["H", "2i", 0.1347, 0.2957, 0.1927], ["H", "2i", 0.1648, 0.8444, 0.4438], ["H", "2i", 0.2613, 0.1509, 0.4572], ["H", "2i", 0.3139, 0.4953, 0.6152], ["H", "2i", 0.3502, 0.6669, 0.3155], ["H", "2i", 0.3838, 0.9645, 0.0636], ["H", "2i", 0.4028, 0.1871, 0.7833], ["H", "2i", 0.498, 0.3191, 0.4869], ["H", "2i", 0.4795, 0.604, 0.8866], ["O", "2i", 0.2823, 0.8861, 0.6502], ["O", "2i", 0.3514, 0.6348, 0.9536], ["O", "2i", 0.3628, 0.4748, 0.2176], ["O", "2i", 0.4592, 0.9852, 0.3393], ["O", "2i", 0.4848, 0.8295, 0.8967], ["N", "2i", 0.3431, 0.9773, 0.6901], ["Cl", "2i", 0.1528, 0.3607, 0.9403]], "relaxed_in": "r²SCAN+rVV10", "before_relaxation": {"source": "a measured one from the Crystallography Open Database", "space_group": "P-1", "cell": {"a": 5.816, "b": 10.387, "c": 12.207, "alpha": 83.67, "beta": 77.63, "gamma": 81.03}, "sites": [["C", "2i", 0.024, 0.3669, 0.2498], ["C", "2i", 0.04, 0.5762, 0.3429], ["C", "2i", 0.0566, 0.9965, 0.1816], ["C", "2i", 0.0625, 0.2217, 0.8984], ["C", "2i", 0.0695, 0.7697, 0.4294], ["C", "2i", 0.1576, 0.4729, 0.2658], ["C", "2i", 0.1581, 0.8205, 0.0557], ["C", "2i", 0.1606, 0.0469, 0.7781], ["C", "2i", 0.1653, 0.2269, 0.5143], ["C", "2i", 0.1715, 0.6722, 0.3582], ["C", "2i", 0.196, 0.4198, 0.6005], ["C", "2i", 0.2122, 0.93, 0.0974], ["C", "2i", 0.2239, 0.1545, 0.816], ["C", "2i", 0.2985, 0.3215, 0.5294], ["C", "2i", 0.3421, 0.7624, 0.961], ["H", "2i", 0.0304, 0.6799, 0.6773], ["H", "2i", 0.0976, 0.0692, 0.2104], ["H", "2i", 0.1135, 0.5947, 0.7829], ["H", "2i", 0.1283, 0.3057, 0.1991], ["H", "2i", 0.1603, 0.8344, 0.4396], ["H", "2i", 0.2351, 0.16, 0.4655], ["H", "2i", 0.2871, 0.4843, 0.6106], ["H", "2i", 0.3321, 0.6705, 0.3196], ["H", "2i", 0.361, 0.9597, 0.0669], ["H", "2i", 0.3749, 0.1819, 0.7862], ["H", "2i", 0.4594, 0.319, 0.4911], ["H", "2i", 0.459, 0.61, 0.895], ["O", "2i", 0.2712, 0.8879, 0.6509], ["O", "2i", 0.3464, 0.6358, 0.9551], ["O", "2i", 0.3641, 0.4766, 0.2167], ["O", "2i", 0.4687, 0.9886, 0.3383], ["O", "2i", 0.4746, 0.8295, 0.898], ["N", "2i", 0.3339, 0.9767, 0.6905], ["Cl", "2i", 0.1538, 0.356, 0.9399]]}}, "measured": ["Measured at 110 K: a = 5.816 Å, b = 10.387 Å, c = 12.207 Å, α = 83.67°, β = 77.63° and γ = 81.03° (Aitipamula et al., CrystEngComm, 2011; COD 7205318). The relaxed volume is 4.7% smaller. In the measured cell, the relaxed fractional coordinates put every atom but H within 0.09 Å of its measured place, and every H within 0.23 Å. A measured place of H is often rough, above all where it was found with X-rays, which hardly see H and put it too near the atom that it is bonded to."], "notes_on_the_results": {"notes": ["DFT reaches this structure both by itself and after a learned potential has taken the relaxation's first steps. No distortion of lower symmetry was looked for, except any that an order of spins or orbitals brings, so the crystal may be unstable against one.", "The strongest bonds, judged by their lengths, form separate C₈H₈O and C₇H₄O₄NCl groups, and the shortest contact between those is H–O at 1.60 Å. Between atoms other than H it is O–O at 2.59 Å.", "No moments survive from a start with parallel spins.", "The band gap is direct, at a point near k = (0.49, 0.38, −0.01). Here k is in the reciprocal axes of the conventional cell."]}, "run_times": {"relaxation_and_ground_state": ["The learned potential PET-MAD, first guess at the structure, which DFT may not use (68 atoms): 52 s on 4 vCPUs (AMD EPYC).", "r²SCAN+rVV10 single point, 2 runs (68 atoms, 16 k-points, spin-polarised): 20 to 27 s each on 16 vCPUs.", "r²SCAN+rVV10 relaxation, 4 runs (68 atoms): from 17 s (16 k-points, 2 steps) to 47 s (72 k-points, 2 steps) on 16 vCPUs, summing to 2.1 min.", "r²SCAN+rVV10 single point with band energies, 3 runs (68 atoms, 16 k-points): from 17 s (bands at 55 k-points) to 42 s (bands at 30 k-points) on 16 vCPUs, summing to 84 s.", "Together these used 72 vCPU-minutes."]}}